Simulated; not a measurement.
{"fragment": "H2O", "formula": "H2O", "face": "Mo(111)", "about": "Part of a network of reactions for the thermal atomic layer deposition of Mo on itself. The slab was cut from the crystal at rev-vdW-DF2's lattice (a = 3.149 Å), and is 9.7 Å thick, with its lowest 50% of atoms held. In rev-vdW-DF2 its surface energy is 8% above that of the lowest face that was tried, (110). In rev-vdW-DF2's tests of this slab with Cl, CO and an adatom, a finer k-mesh than the energies' moved an energy of adsorption by up to 0.03 eV (1.5%), a wider cell (where the site was the same) by 0.010 eV (0.6%), and more held layers by 0.06 eV (3.7%), where the percentages are of those energies' mean size.", "method": "Plane-wave PAW DFT. rev-vdW-DF2 made the structures and vibrations, from starts that learned potentials proposed, and r²SCAN+rVV10, optB88-vdW and RPBE are single points on those structures. optB88-vdW is close kin to rev-vdW-DF2, so their agreement shows little, and RPBE has no dispersion, so it binds large fragments too weakly. A star marks what is adsorbed. Each fragment is alone in its cell on a clean face, where a film that grows is crowded and rough. Energies are electronic, with no zero-point energy unless they say so. The slab is Mo84, with its lowest 42 atoms held, in a cell of 1.20 nm² by 25 Å, with a dipole correction. Its k-mesh is 2×2 shifted for structures and 3×3 shifted for energies, which are extrapolated from a Gaussian smearing of 0.2 eV. Each energy had a search for lower electronic states. rev-vdW-DF2's also tested for a magnet, and the other methods have spin only where it found one. Free molecules and solids were relaxed in rev-vdW-DF2 too, in cells and meshes of their own, and each method has one cutoff for them and the slab. Atoms count as bonded within 1.22 times the sum of their covalent radii plus 0.1 Å, and hollows of different stacking aren't told apart. Wavenumbers are with the slab held still, so by the reduced mass the stretch of a bond to one of its atoms is too low, by up to about half where that atom is much the lighter.", "search": "The learned potential PET-MAD relaxed 32 starts, which were made by docking it at random sites. It then tried 16 changes to the lowest. Another learned potential relaxed 96 more starts. DFT relaxed 2 of the proposed structures.", "known_errors": ["Against 9 binding energies of H, O and small molecules on Ru, Rh and Ir, derived from measurements, the mean absolute error was 0.33 eV (29% of the mean size) in rev-vdW-DF2, 0.49 (43%) in r²SCAN+rVV10, 0.33 (29%) in optB88-vdW and 0.29 (25%) in RPBE. In rev-vdW-DF2, all of them were too strong. RPBE's error is mostly that of NH₃ and two alkanes, which it binds too weakly or not at all. In rev-vdW-DF2, 7 differences between them of over 0.2 eV (0.61 on average) were 25% off, and 100% had the right sign. So rev-vdW-DF2 missed our pass mark (0.2 eV and 25%, with differences under 50% off and 85% right in sign). Trends between faces are barely tested. No measured case had a halogen, a precursor or a large ligand, or was on Mo or a compound.", "A random 75 early fragments were searched again, about three times as hard and from another seed. In rev-vdW-DF2 that found a state over 0.1 eV lower (3% of a mean formation energy) in 6 of them, by at most 0.8 eV. The larger ones among them had had about 50 to 65 starts on PET-MAD, where later ones have 112."], "adsorption_energy_eV": {"reaction": "H2O(g) → H2O*", "rev-vdW-DF2": -0.77, "r²SCAN+rVV10": -0.89, "optB88-vdW": -0.77, "RPBE": -0.41, "range": "0.48 eV, 68% of their mean size (0.12 eV without RPBE)", "signs": "agree"}, "desorption": {"about": "Whole, by detailed balance with an ideal gas, assuming that every collision sticks with no barrier, on 15 sites a nm². It may react sooner. The adsorbate's atoms vibrate harmonically on a rigid slab, with imaginary modes and those under 50 cm⁻¹ raised to that, which understates the entropy of what is loosely bound.", "°C": [200, 300, 400], "rev-vdW-DF2_zero_point_change_on_adsorbing_eV": 0.06, "free_energy_of_adsorption_at_10_Pa_eV": {"rev-vdW-DF2": [0.29, 0.5, 0.71], "r²SCAN+rVV10": [0.17, 0.38, 0.59], "optB88-vdW": [0.29, 0.5, 0.71], "RPBE": [0.65, 0.86, 1.07]}, "log10_rate_constant_per_s": {"rev-vdW-DF2": [7.4, 8.7, 9.5], "r²SCAN+rVV10": [6.1, 7.6, 8.6], "optB88-vdW": [7.4, 8.7, 9.5], "RPBE": [11.2, 11.8, 12.2], "range": [5.1, 4.2, 3.6], "range_without_RPBE": [1.3, 1.1, 0.9]}}, "in_rev-vdW-DF2": {"bonded": "O to 1 Mo", "bonds_to_the_slab_Å": {"O1–Mo(s)": [2.31]}, "own_bonds_Å": {"O1–H2": 0.98, "O1–H3": 0.99}, "bader_charge_e": -0.05, "bader_charges_e": {"O1": -1.16, "H2": 0.55, "H3": 0.55}, "work_function_eV": {"clean": 4.27, "with_it": 4.15}, "d_band_centre_of_the_bonded_atoms_when_clean_eV": -0.09, "largest_move_of_a_slab_atom_Å": 0.06, "wavenumbers_cm-1": "63 89 153 258 511 568 1526 3354 3521", "structure_Å": "O1 0.00 0.00 2.10; H2 -0.88 -0.40 2.25; H3 0.56 -0.76 1.80; Mo(s) -0.14 1.05 0.05"}, "run_times": ["a search for a fragment's poses with the learned potential PET-MAD (87 atoms): 173 s on 16 vCPUs (AMD EPYC).", "relaxations with a learned potential, and not DFT (87 atoms): 13 s on one shared H100.", "rev-vdW-DF2 relaxation of a slab, 3 runs (84 to 87 atoms): 71 to 218 s each on 16 vCPUs (AMD EPYC, Intel Xeon).", "rev-vdW-DF2 single point on a slab, with a search for lower electronic states, 3 runs (84 to 87 atoms): 55 to 929 s each on 16 vCPUs (AMD EPYC, Intel Xeon).", "r²SCAN+rVV10 single point on a slab, with a search for lower electronic states, 2 runs (84 to 87 atoms): 183 to 499 s each on 16 vCPUs (AMD EPYC, Intel Xeon).", "optB88-vdW single point on a slab, with a search for lower electronic states, 2 runs (84 to 87 atoms): 81 to 157 s each on 16 vCPUs (Intel Xeon).", "RPBE single point on a slab, with a search for lower electronic states, 2 runs (84 to 87 atoms): 168 to 184 s each on 16 vCPUs (Intel Xeon).", "rev-vdW-DF2 force constants of an adsorbate by finite differences in the DFT code (87 atoms): 407 s on 16 vCPUs (AMD EPYC)."]}